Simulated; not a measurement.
{"formula": "CdIn2Se4", "space_group": "I-42m", "property": "band gap", "method": {"name": "HSE06, without phonons or spin–orbit coupling, but for the values that name the coupling", "program": "dft", "known_error": "In our tests on 150 semiconductors to which it gave 1 to 4 eV, HSE06 missed the measured gap by 0.3 eV on average, and was up to about 1 eV too narrow in ionic ones."}, "notes": ["The change that spin–orbit coupling makes to the gap is from HSE06 made self-consistent with it.", "In our tests on 16 gaps under 4 eV, HSE06 with the coupling was 0.2 eV narrower than measured on average, and it can be 1 eV narrower in an ionic crystal."], "structure": {"cell": {"a": 5.789, "c": 11.852}, "sites": [["Cd", "2a", 0, 0, 0], ["In", "4d", 0, 0.5, 0.25], ["Se", "8i", 0.2226, 0.2226, 0.3845]], "relaxed_in": "r²SCAN+rVV10", "starting_structure": "a calculated one from the Materials Project"}, "values": {"band_gap_eV": 1.66, "gap_type": "direct", "valence_top_at": "Γ", "conduction_bottom_at": "Γ", "least_direct_gap_eV": 1.66, "band_gap_with_spin_orbit_eV": 1.52, "least_direct_gap_with_spin_orbit_eV": 1.52}, "measured": ["Measured on CdIn2Se4 (P-42m): band gap 1.55 eV (photocurrent spectral response in a photoelectrochemical cell).", "Measured on CdIn2Se4 (phase not stated): band gap 1.55 eV (298 K).", "Measured on CdIn2Se4 (P-42m): smallest direct gap 1.72 eV (photocurrent spectral response in a photoelectrochemical cell)."], "ground_state": {"method": "r²SCAN+rVV10", "program": "dft", "energy_above_hull_meV_per_atom": 0, "band_gap_eV": 1.2, "magnetic_order": "none"}, "run_times": {"this_property": ["HSE06 single point with band energies (7 atoms, 75 k-points, bands at 4 k-points): 34 s on 16 vCPUs (AMD EPYC).", "r²SCAN+SOC single point with band energies (7 atoms, 32 k-points, with a search for the band edges over many further k-points): 18 s on 16 vCPUs (AMD EPYC).", "HSE06+SOC single point (7 atoms, 75 k-points): 2.1 min on 16 vCPUs (AMD EPYC).", "r²SCAN single point, 2 runs (7 atoms): 8 s (75 k-points) and 11 s (200 k-points) on 4 vCPUs (AMD EPYC).", "r²SCAN single point with band energies, 2 runs (7 atoms, 75 k-points): 7 s (bands at 3 k-points) and 13 s (bands at 49 k-points) on 4 vCPUs (AMD EPYC).", "Together these used 50 vCPU-minutes."]}}